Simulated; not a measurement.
{"film": "Ti5Si3", "face": "Ti₅Si₃(0001)", "precursor": "Ti(N(CH3)2)2Cl2", "co_reactants": ["SiH3CH3"], "about": "A calculated cycle of thermal atomic layer deposition (ALD), in growth on one face of the film itself, so it says nothing of nucleation on another material. Its values are calculated, and use a measurement only where they say so. The precursor and the process may never have been tried, and volatility wasn't calculated. * marks an adsorbed species, (g) a gas and (s) a solid. Formulas show which atoms are joined, and no multiple bonds.", "caveat": "In rev-vdW-DF2's tests of this slab with Cl, CO and an adatom, a finer k-mesh than the energies' moved an energy of adsorption by up to 0.005 eV (0.2%), and more held layers by 0.08 eV (3.8%), where the percentages are of those energies' mean size. The moments lie in the slab's held underside, and the calculated crystal has none. They vary by a few μB a cell with the method and the k-mesh, at little cost in energy. r²SCAN+rVV10 would make the clean slab a stronger magnet, and 10 meV an atom lower than without spin, but that state isn't used.", "series": ["Thermal ALD on Ti₅Si₃(0001) with SiH3CH3, in which the metal's precursor changes", "Thermal ALD on Ti₅Si₃(0001) from Ti(N(CH3)2)2Cl2, in which the co-reactant changes", "Thermal ALD from Ti(N(CH3)2)2Cl2 and SiH3CH3, in which the film or its face changes"], "conditions": "Ti(N(CH3)2)2Cl2 at 10 Pa for 2 s, then SiH3CH3 at 100 Pa for 10 s, each followed by 5 s in vacuum.", "method": {"slab": "The slab was cut from the crystal at rev-vdW-DF2's lattice (a = 7.444, c = 5.105 Å), and is 7.7 Å thick, with its lowest 53% of atoms held and Si and Ti outermost. In rev-vdW-DF2 it had the lowest surface energy of 13 endings of 3 low-index faces that aren't polar, each in its smallest cell, at chemical potentials midway between those of the film's equilibria with its two neighbouring solids. It's a magnet in rev-vdW-DF2, with up to 0.3 μB on an atom, and the learned potentials that proposed its structures take no spin.", "dft": "Plane-wave PAW DFT in our DFT code. Each adsorbed fragment and each step was calculated alone on a slab about 11 to 14 Å wide. Learned potentials proposed poses and paths, and rev-vdW-DF2 gave the structures and the adsorbates' harmonic vibrations. r²SCAN+rVV10, optB88-vdW and RPBE are single points on those. optB88-vdW is close kin to rev-vdW-DF2, so their agreement shows little. RPBE has no dispersion, and can leave a molecule unbound on those structures, which acts as a false barrier to its landing, so its kinetics means little for bulky precursors. r²SCAN+rVV10 would make this slab a magnet, so for states with a moment it ran without spin, and rev-vdW-DF2's change with spin was added. ", "network": "The steps were listed by rule: the loss of each ligand, the scissions of small fragments, chosen transfers of H and of ligands, and the ways to volatile products. A step outside that list may be faster. A metal complex or silane that any of our cycles doses is taken only in the pose in which it lands, even where a step makes it on the face. Some have a form that is lower by 0.2 to about 2 eV, so such a step can be far too slow. A larger ligand breaks down only by the one or two routes that a rough search with the learned potential PET-MAD found easiest, and takes H in one order. That choice matters: for one Ru precursor, adding other cycles' carbon fragments cut the growth 7 to 600 times, and the precursor's own deposition thousands of times.", "rates": "Harmonic transition-state theory, on the adsorbates' own modes less a saddle's lowest, with those under 50 cm⁻¹ raised to that, and ideal gases with their full entropy. There's no tunnelling, and equivalent paths count once. Diffusion and a molecule's landing in its adsorbed state are assumed to have no barrier. An atom joins or leaves a solid, with no barrier, as a bare adatom. On a flat face a lone one usually lies well above the solid, so the last ligand may leave more easily at a real step or island. A metal atom can also do so with one of the face's O, as at a kink, and in a further run with one halogen. Either can give etching, which may or may not be real. Where DFT's layers of a compound film's own elements, or of Al or Zn, gather into islands, atoms also pass straight between those and the solids, which can speed etching as well as growth, though a step's values are a lone adatom's. Other atoms first have to leave theirs.", "simulation": "Our own mean-field rate equations, with 15 sites a nm² and nothing fitted to measurements, ran from the clean face for up to 100 cycles. Residues can go on building up for thousands, so even a growth that isn't marked as still changing may later fall, or stop. By-products never return, one with a metal, Si or B but no C or H leaves no faster than its vapour pressure in that functional allows (where it isn't also a reactant, and the calculated solids and 100 Pa of O2 can make it up; RPBE's is often many powers of ten above the others', and can give false etching), and the face keeps its structure. In a cycle, residues stay on top and block the face, and a solid that their chemical potentials favour is only noted. The precursor was also run by itself, on the steps that all its cycles on this face share, and once more with its metal's carbides, nitrides, oxides and phosphides free to grow and one atomic layer of the film within reach. Any carbon of its own can also become graphite, with no barrier, in a third such run, and in no other. In those three its own O, and its N except on a nitride, are crowded as its other fragments are. No other solid has a surface of its own, so the model can miss the growth of an oxide that ends a real window. The cycles ended sooner only where they repeated exactly, or were very slow to integrate. Any others are marked as still changing if their deposit varied by over 5% plus 0.005 atoms a nm² in the last 30, unless they swing. A swing's mean can depend on the time steps. The metal and each calculated compound of the film's two elements can grow, with no barrier to nucleation or to mixing, though a bare metal atom reaches a compound only through its pure solid, and one atomic layer of the earlier film can react in each cycle, or in the whole of a reactant's run by itself. Many windows rest on that depth. Si or B that nothing takes up stays adsorbed, so its dose limits itself by assumption. Bare foreign adatoms that are under 1e-20 a site name no solid, unless the face also holds islands of them, or bare carbon chains.", "crowding": "A fragment's binding weakens as in DFT's layers of it, or of one with the same two or more atoms other than H, and steeply beyond the densest, which a small cell can make too sharp for a large ligand. Any other, and NH3, is raised by the layer's spreading pressure times its van der Waals footprint, and if it's volatile by at most its binding. Any attraction in DFT's layers is left out, unless single atoms gather into islands. A gas with a calculated vapour pressure counts as volatile above 1e-4 Pa, a sharp switch that can itself start or stop the growth. Only this cycle's own layers lend their curves, so another cycle on this face may crowd the same fragment differently. A molecule that may lie on top of the layer takes almost no room, so one that evaporates slowly can pile up past a layer. A metal complex's saddle is raised as its reactants are, and any other by the mean of its two sides. There are no hydrogen bonds between unlike species, so NH3 and H2O are hindered too much. In 5678 of our rev-vdW-DF2 calculations of a fragment or a saddle in a layer of another, made after this rule was chosen, the mean rise was 0.52 eV, and 0.80 eV by this rule, whose mean error was 0.50 eV (77% of the rises' mean size). 40% of those layers were of O, CO, Cl or F, and 75% on pure metals. A full layer can jam, since a step's products need their whole size in it, which can give a false lack of growth. Growth can be very sensitive to those sizes: making one residue 7% smaller cut one cycle's a hundredfold, and giving fragments that differ only in H their own sizes, in place of one, moved some onsets by over 200 K, in several functionals alike. The model also assumes that H crowds only H, that bare metal atoms crowd only each other, that a co-reactant's own O, N, halogen, Si, B, Al or Zn species crowd only each other (but for O beside a halide or oxide precursor), and that all the rest crowd each other. In DFT's layers those groups do crowd each other. The assumption stands in for a real layer's defects and for reactions on top of it, so the groups' amounts can add up to more than a real face holds. One further run has a single group. Where a layer was calculated in two cells, and its lone fragment binds more strongly in the wider one than in the narrower, that gain is left out, as is any smaller repulsion."}, "checks_against_measurements": ["This model missed our pass mark against published processes (70% of each outcome right, and temperatures within 50 K, better than guessing their median and 75% in order). So did an earlier version, whose cases guided its changes. It ran at its own doses, on flat faces, and is fitted to no case, but wasn't built blind to any. Growth counted, self-limited or not, at any temperature that the paper tried, unless one foreign solid stayed favoured. The figures are rev-vdW-DF2's. Its new cases are too few for a pass. Of 6 processes that grew the metal, it grew it in 3, but all of those are just old cases with one more dose. In 6 that grew an oxide or a nitride, it grew no metal, but nothing else either. For 7 precursors, its temperatures of decomposition were a mean 219 K from the published ones (42% of the absolute temperature; +162 K with its sign), or 120 K (23%; +40 K) if their carbon can become graphite, against 85 K for guessing their median. Many of the published ones are only upper bounds, and one is disputed. On the old cases, which are no test of the changes, it grew the metal in 19 of the 24 that did (RPBE in 4, and rev-vdW-DF2 in 2 if every adsorbate crowds every other), and wrongly in 3 of the 11 that didn't. It was off by 78 K (16%; +58 K) in 18 lowest reported temperatures of growth, against 47 K for guessing, and by 267 K (50%; +255 K) in 8 of decomposition, or 126 K (24%; +37 K) with graphite, against 86 K. Temperatures outside 50 to 650 °C count as those ends, and without graphite 9 of the 15 precursors didn't decompose below 650 °C. Most of the processes that grew the metal burn the ligands of Ru, Rh or Ir, and none confirms the model's growth from a chloride, or of a silicide or an aluminide.", "The model also missed our pass mark on published processes for Co, Cu, Ni, Pt, W and four nitrides, with no silicide or aluminide among them. They were listed beforehand, but the model was then changed after runs on closely related cycles, and a few weren't calculated. In rev-vdW-DF2 it grew the metal in 13 of 15 that did (7 if every adsorbate crowds every other, and 4 in RPBE), though two of those were only a Cu precursor's own decomposition. The count stayed at 13 until more of nitrogen's steps were added, which made it 14, but that came after these results had been seen, so the gain is no test. It grew the metal in just 2 of 12 more that had been set aside as poorer tests. It grew a conducting nitride in 2 of 10 that did, and only from 450 °C. Of 28 that gave an oxide, another nitride or nothing, it wrongly grew the conductor in 11 (4 with that crowding), and nothing in 14. With O₂ or O₃ as the only co-reactant, all 12 processes of Co, Cu, Ni and W really gave oxides, but it gave the metal in 7. It was off by a mean 122 K (23% of the absolute temperature; +89 K with its sign) in 11 lowest reported temperatures of growth, most of all on the nitrides, against 79 K for guessing their median. In 11 temperatures of decomposition, many only bounds and none on Cu or Ni, it was off by 264 K (51%; +264 K), or 135 K (26%; +84 K) with graphite, against 66 K. Those figures count as 650 °C the 2 that didn't grow below that, and the 7 that didn't decompose (1 with graphite).", "Against the tabulated enthalpies of 26 whole reactions of 12 precursors (halides, carbonyls and RuO₄), for each molecule of precursor, the mean absolute error was 1.57 eV (47% of the mean size) in rev-vdW-DF2, 1.59 (47%) in r²SCAN+rVV10, 1.94 (57%) in optB88-vdW and 1.76 (52%) in RPBE. Every one was too far uphill in every method, so the methods' spread doesn't show this error. VASP repeated three of them in all but RPBE, and was a further 0.05 to 0.36 eV uphill (2% to 13% of the error). In rev-vdW-DF2, 93 differences between them of over 0.3 eV (5.1 on average) were 15% off, and 95% had the right sign. So rev-vdW-DF2 missed our pass mark (0.5 eV and 15%). For 3 that burn two precursors' ligands, the mean absolute error was 5.53 eV (8.9% of the mean size) in rev-vdW-DF2, 4.46 (7.1%) in r²SCAN+rVV10, 5.67 (9.1%) in optB88-vdW and 4.88 (7.8%) in RPBE. So rev-vdW-DF2 missed our pass mark (the same).", "Against 15 barriers of small molecules on Ru, Rh, Ir and NiAl, derived from measurements (three are those of functionals that match molecular beams, one of them RPBE), the mean absolute error was 0.41 eV (46% of the mean size) in rev-vdW-DF2, 0.50 (55%) in r²SCAN+rVV10, 0.35 (39%) in optB88-vdW and 0.16 (18%) in RPBE. On average rev-vdW-DF2 put the 7 from the gas 0.56 eV (77%) too low, the 5 splittings on the surface 0.29 eV (31%) too low and the 3 recombinations 0.28 eV (22%) too high. In rev-vdW-DF2, 29 differences between them of over 0.2 eV (0.87 on average) were 58% off, and 86% had the right sign. So rev-vdW-DF2 missed our pass mark (0.2 eV and 25%, with differences under 50% off and 85% right in sign). RPBE met it. Trends between faces are barely tested. No measured case had a halogen, a precursor or a large ligand, or was on Mo or a silicide.", "Against 9 binding energies of H, O and small molecules on Ru, Rh and Ir, derived from measurements, the mean absolute error was 0.33 eV (29% of the mean size) in rev-vdW-DF2, 0.49 (43%) in r²SCAN+rVV10, 0.33 (29%) in optB88-vdW and 0.29 (25%) in RPBE. In rev-vdW-DF2, all of them were too strong. RPBE's error is mostly that of NH₃ and two alkanes, which it binds too weakly or not at all. In rev-vdW-DF2, 7 differences between them of over 0.2 eV (0.61 on average) were 25% off, and 100% had the right sign. So rev-vdW-DF2 missed our pass mark (0.2 eV and 25%, with differences under 50% off and 85% right in sign). Trends between faces are barely tested. No measured case had a halogen, a precursor or a large ligand, or was on Mo or a compound."], "this_network": {"fragments": 82, "steps": {"with a saddle": 123, "with no saddle on their lowest proposed path": 9, "with an estimated top": 6, "dropped, since a fragment of theirs falls apart by itself": 1}, "layers": 18}, "how_steps_are_given": "Each functional's list is the reaction energy and the barrier (electronic, in eV), and log10 of the rate constant per second at 200, 300 and 400 °C. All are for the bare face, and count from reactants that lie apart, so crowding changes them. A rate is the constant times each reactant's coverage, and a landing's is for one site at its dose's pressure. The bonds and the prefactor are rev-vdW-DF2's, and the prefactor goes with the electronic barrier at 300 °C. The lists of fastest steps rank only scissions, chosen transfers and desorption, and not additions or most other reverse steps, which may be faster.", "cycle": {"simulation": "rev-vdW-DF2's at 400 °C", "outcome": "no growth of Ti5Si3, with solid SiC favoured; the precursor by itself deposits more if its residues can form Ti8C5", "route": "A closed route for one unit of film, which doesn't run at any useful rate. It's pieced together from the commonest steps in any of that simulation's cycles, with a preference for taking up a co-reactant and for ordinary by-products.", "net": {"reaction": "5 Ti(N(CH3)2)2Cl2(g) + 13 SiH3CH3(g) → Ti5Si3(s) + 10 CH3NCH2(g) + 13/2 C2H4(g) + 10 SiH3Cl(g) + 16 H2(g)", "electronic energy, and free energy at 200, 300 and 400 °C with each gas at 1 bar, in eV": {"rev-vdW-DF2": [28.62, 10.66, 7.61, 4.51], "r²SCAN+rVV10": [31.89, 13.93, 10.88, 7.78], "optB88-vdW": [29.55, 11.59, 8.53, 5.44], "RPBE": [26.69, 8.73, 5.68, 2.58]}, "agreement": "The functionals agree on the sign at 300 °C, where they differ by up to 5.20 eV, or 64% of its mean size.", "by_other_methods": {"about": "Enthalpy at 298 K, partly from measurement. The gases and the solid's free atoms are in each method, in Gaussians, with rev-vdW-DF2's vibrations. The atoms condense by their elements' measured enthalpies of sublimation (CRC Handbook, 2000), and a compound forms from its elements in rev-vdW-DF2. It has no spin–orbit coupling, whose lowering of a heavy atom would put deposition further downhill. No rate or simulation uses it. Against the tabulated enthalpies of 12 reductions of gaseous halides and oxides by H₂, the mean absolute error was 0.46 eV (20% of the mean size) in ωB97M-V, 0.55 (23%) in ωB97M(2) and 0.35 (15%) in CCSD(T). So ωB97M-V missed our pass mark (0.5 eV and 15%). On the 26 reactions by which the slabs' methods were checked, the mean absolute error was 0.72 eV (21% of the mean size) in ωB97M-V, 0.85 (25%) in ωB97M(2) and 0.32 (9.4%) in CCSD(T). On the 3 that burn ligands, the mean absolute error was 1.68 eV (2.7% of the mean size) in ωB97M-V, 1.68 (2.7%) in ωB97M(2) and 0.32 (2.1%) in CCSD(T) (on the 1 that gave a value). No scored case had Rh or Ir.", "enthalpy_at_25_°C_eV": {"CCSD(T)": 24.81, "ωB97M-V": 22.53, "ωB97M(2)": 24.97}}}, "doses": [{"dose": "Ti(N(CH3)2)2Cl2", "sum": "5 Ti(N(CH3)2)2Cl2(g) + Si* → 1/3 Ti5Si3(s) + 10/3 TiCl3* + 10 CH3NCH2(g) + 10 H*", "steps": [{"step": "Ti(N(CH3)2)2Cl2(g) → Ti(N(CH3)2)2Cl2*", "times": "5", "rev-vdW-DF2": [-3.4, 0.0, 3.7, 3.7, 3.7], "r²SCAN+rVV10": [-3.68, 0.0, 3.7, 3.7, 3.7], "optB88-vdW": [-3.46, 0.0, 3.7, 3.7, 3.7], "RPBE": [-1.18, 0.0, 3.7, 3.7, 3.7]}, {"step": "Ti(N(CH3)2)2Cl2* → Ti(CH3NCH2)(N(CH3)2)Cl2* + H*", "times": "5", "rev-vdW-DF2": [-1.22, 0.47, 9.4, 10.0, 10.5], "r²SCAN+rVV10": [-1.22, 0.6, 8.1, 8.9, 9.6], "optB88-vdW": [-1.1, 0.59, 8.2, 9.0, 9.6], "RPBE": [-0.89, 0.71, 6.9, 8.0, 8.7], "bonds_at_the_saddle": "C–H 1.48 Å", "log10_prefactor": 14.2}, {"step": "Ti(CH3NCH2)(N(CH3)2)Cl2* → Ti(N(CH3)2)Cl2* + CH3NCH2*", "times": "5", "rev-vdW-DF2": [-1.07, 0.08, 12.0, 12.1, 12.2], "r²SCAN+rVV10": [-1.1, 0.09, 11.8, 11.9, 12.1], "optB88-vdW": [-0.98, 0.1, 11.8, 11.9, 12.0], "RPBE": [-0.96, 0.06, 12.1, 12.2, 12.3], "bonds_at_the_saddle": "Ti–N 2.65 Å", "log10_prefactor": 12.8}, {"step": "Ti(N(CH3)2)Cl2* → TiCl2* + N(CH3)2*", "times": "5", "rev-vdW-DF2": [-0.04, 0.58, 6.6, 7.6, 8.4], "r²SCAN+rVV10": [-0.03, 0.66, 5.8, 7.0, 7.8], "optB88-vdW": [0.09, 0.6, 6.4, 7.5, 8.2], "RPBE": [0.21, 0.56, 6.9, 7.9, 8.6], "bonds_at_the_saddle": "Ti–N 3.43 Å", "log10_prefactor": 12.8}, {"step": "TiCl2* → TiCl* + Cl*", "times": "5/3", "rev-vdW-DF2": [-0.51, 0.35, 9.0, 9.6, 10.1], "r²SCAN+rVV10": [-0.51, 0.39, 8.6, 9.3, 9.8], "optB88-vdW": [-0.47, 0.33, 9.1, 9.7, 10.2], "RPBE": [-0.37, 0.38, 8.7, 9.4, 9.8], "bonds_at_the_saddle": "Ti–Cl 2.83 Å", "log10_prefactor": 12.7}, {"step": "TiCl* → Ti* + Cl*", "times": "5/3", "rev-vdW-DF2": [-0.4, 0.46, 7.8, 8.6, 9.2], "r²SCAN+rVV10": [-0.39, 0.51, 7.3, 8.2, 8.9], "optB88-vdW": [-0.36, 0.46, 7.8, 8.6, 9.2], "RPBE": [-0.2, 0.54, 7.0, 8.0, 8.7], "bonds_at_the_saddle": "Ti–Cl 2.94 Å", "log10_prefactor": 12.7}, {"step": "TiCl2* + Cl* → TiCl3*", "times": "10/3", "rev-vdW-DF2": [0.57, 0.94, 3.1, 4.8, 6.0], "r²SCAN+rVV10": [0.56, 0.98, 2.7, 4.5, 5.8], "optB88-vdW": [0.53, 0.9, 3.5, 5.2, 6.4], "RPBE": [0.45, 0.88, 3.7, 5.4, 6.5], "bonds_at_the_saddle": "Ti–Cl 2.91 Å", "log10_prefactor": 13.1}, {"step": "Ti* + N(CH3)2* → Ti(N(CH3)2)*", "times": "5", "rev-vdW-DF2": [0.06, 0.7, 5.7, 7.1, 8.0], "r²SCAN+rVV10": [0.08, 0.79, 4.8, 6.3, 7.4], "optB88-vdW": [0.02, 0.62, 6.6, 7.8, 8.6], "RPBE": [-0.11, 0.44, 8.5, 9.4, 10.0], "bonds_at_the_saddle": "Ti–N 3.44 Å", "log10_prefactor": 13.3}, {"step": "Ti(N(CH3)2)* → Ti(CH3NCH2)* + H*", "times": "5", "rev-vdW-DF2": [-1.59, 0.01, 13.0, 13.1, 13.1], "r²SCAN+rVV10": [-1.66, 0.02, 13.0, 13.1, 13.1], "optB88-vdW": [-1.55, 0.04, 13.0, 13.1, 13.1], "RPBE": [-1.38, 0.1, 12.7, 12.7, 12.8], "bonds_at_the_saddle": "C–H 1.39 Å", "log10_prefactor": 13.2}, {"step": "Ti(CH3NCH2)* → Ti* + CH3NCH2*", "times": "5", "rev-vdW-DF2": [0.24, 0.64, 6.2, 7.4, 8.2], "r²SCAN+rVV10": [0.26, 0.71, 5.5, 6.7, 7.7], "optB88-vdW": [0.29, 0.66, 5.9, 7.1, 8.0], "RPBE": [0.44, 0.72, 5.3, 6.6, 7.6], "bonds_at_the_saddle": "Ti–N 3.95 Å", "log10_prefactor": 13.0}, {"step": "CH3NCH2* → CH3NCH2(g)", "times": "10", "rev-vdW-DF2": [2.88, 2.88, -12.1, -6.9, -3.2], "r²SCAN+rVV10": [3.06, 3.06, -14.1, -8.5, -4.6], "optB88-vdW": [2.79, 2.79, -11.2, -6.1, -2.6], "RPBE": [1.59, 1.59, 1.5, 4.4, 6.4], "log10_prefactor": 18.4}, {"step": "Ti* → Ti(s)", "times": "5/3", "reaction_energy_eV": {"rev-vdW-DF2": 0.0, "r²SCAN+rVV10": -0.03, "optB88-vdW": -0.03, "RPBE": 0.03}}, {"step": "5/4 Ti(s) + Si* → 1/4 Ti5Si4(s)", "times": "4/3", "reaction_energy_eV": {"rev-vdW-DF2": -1.54, "r²SCAN+rVV10": -1.71, "optB88-vdW": -1.47, "RPBE": -1.63}}, {"step": "Ti5Si4(s) → Ti5Si3(s) + Si*", "times": "1/3", "reaction_energy_eV": {"rev-vdW-DF2": 0.73, "r²SCAN+rVV10": 0.78, "optB88-vdW": 0.71, "RPBE": 0.79}}]}, {"dose": "SiH3CH3", "sum": "10/3 TiCl3* + 13 SiH3CH3(g) + 10 H* → 2/3 Ti5Si3(s) + 13/2 C2H4(g) + 10 SiH3Cl(g) + 16 H2(g) + Si*", "steps": [{"step": "TiCl3* → TiCl2* + Cl*", "times": "10/3", "rev-vdW-DF2": [-0.57, 0.37, 8.7, 9.4, 9.8], "r²SCAN+rVV10": [-0.56, 0.42, 8.2, 8.9, 9.5], "optB88-vdW": [-0.53, 0.37, 8.7, 9.4, 9.8], "RPBE": [-0.45, 0.43, 8.0, 8.8, 9.4], "bonds_at_the_saddle": "Ti–Cl 2.91 Å", "log10_prefactor": 12.6}, {"step": "SiH3CH3(g) → SiH3CH3*", "times": "13", "rev-vdW-DF2": [-2.5, 0.0, 5.1, 5.0, 5.0], "r²SCAN+rVV10": [-2.66, 0.0, 5.1, 5.0, 5.0], "optB88-vdW": [-2.37, 0.0, 5.1, 5.0, 5.0], "RPBE": [-1.66, 0.0, 5.1, 5.0, 5.0]}, {"step": "TiCl2* → TiCl* + Cl*", "times": "10/3", "values": "as above"}, {"step": "SiH3CH3* → SiH2CH3* + H*", "times": "13", "rev-vdW-DF2": [-1.05, 0.43, 9.0, 9.7, 10.3], "r²SCAN+rVV10": [-1.11, 0.49, 8.3, 9.2, 9.8], "optB88-vdW": [-1.03, 0.43, 8.9, 9.7, 10.2], "RPBE": [-0.86, 0.49, 8.2, 9.1, 9.7], "bonds_at_the_saddle": "Si–H 2.81 Å", "log10_prefactor": 13.5}, {"step": "SiH2CH3* → SiHCH3* + H*", "times": "13", "rev-vdW-DF2": [-0.54, 0.66, 6.1, 7.3, 8.1], "r²SCAN+rVV10": [-0.56, 0.78, 4.9, 6.3, 7.2], "optB88-vdW": [-0.52, 0.69, 5.9, 7.1, 8.0], "RPBE": [-0.44, 0.83, 4.3, 5.8, 6.9], "bonds_at_the_saddle": "Si–H 1.97 Å", "log10_prefactor": 13.1}, {"step": "SiHCH3* → SiCH3* + H*", "times": "13", "rev-vdW-DF2": [-0.84, 0.35, 10.8, 11.4, 11.8], "r²SCAN+rVV10": [-0.88, 0.35, 10.8, 11.4, 11.9], "optB88-vdW": [-0.8, 0.38, 10.4, 11.1, 11.6], "RPBE": [-0.77, 0.2, 12.4, 12.7, 13.0], "bonds_at_the_saddle": "Si–H 2.14 Å", "log10_prefactor": 14.5}, {"step": "SiCH3* → CH3* + Si*", "times": "13", "rev-vdW-DF2": [-0.57, 1.09, 2.1, 4.1, 5.5], "r²SCAN+rVV10": [-0.6, 1.15, 1.5, 3.6, 5.1], "optB88-vdW": [-0.54, 1.03, 2.8, 4.7, 6.0], "RPBE": [-0.33, 1.07, 2.4, 4.3, 5.7], "bonds_at_the_saddle": "C–Si 2.85 Å", "log10_prefactor": 13.7}, {"step": "TiCl* → Ti* + Cl*", "times": "10/3", "values": "as above"}, {"step": "CH3* → CH2* + H*", "times": "13", "rev-vdW-DF2": [-0.64, 1.09, 3.4, 5.2, 6.5], "r²SCAN+rVV10": [-0.66, 1.12, 3.1, 4.9, 6.2], "optB88-vdW": [-0.59, 1.14, 2.8, 4.7, 6.1], "RPBE": [-0.45, 1.13, 2.9, 4.8, 6.1], "bonds_at_the_saddle": "C–H 1.54 Å", "log10_prefactor": 14.8}, {"step": "2 CH2* → C2H4*", "times": "13/2", "rev-vdW-DF2": [0.51, 1.75, -7.0, -3.7, -1.3], "r²SCAN+rVV10": [0.52, 1.85, -8.0, -4.5, -2.1], "optB88-vdW": [0.42, 1.67, -6.2, -3.0, -0.8], "RPBE": [0.17, 1.54, -4.8, -1.8, 0.2], "bonds_at_the_saddle": "C–C 2.28 Å", "log10_prefactor": 11.7}, {"step": "C2H4* → C2H4(g)", "times": "13/2", "rev-vdW-DF2": [1.95, 1.95, -3.6, 0.0, 2.5], "r²SCAN+rVV10": [2.11, 2.11, -5.4, -1.5, 1.2], "optB88-vdW": [1.86, 1.86, -2.7, 0.7, 3.1], "RPBE": [1.07, 1.07, 5.8, 7.7, 9.1], "log10_prefactor": 17.1}, {"step": "2 H* → H2*", "times": "16", "rev-vdW-DF2": [2.3, 2.41, -12.1, -7.6, -4.4], "r²SCAN+rVV10": [2.49, 2.59, -14.1, -9.2, -5.8], "optB88-vdW": [2.28, 2.4, -12.1, -7.5, -4.4], "RPBE": [2.16, 2.29, -10.9, -6.5, -3.5], "bonds_at_the_saddle": "H–H 0.84 Å", "log10_prefactor": 13.6}, {"step": "H2* → H2(g)", "times": "16", "rev-vdW-DF2": [0.38, 0.38, 10.9, 11.4, 11.8], "r²SCAN+rVV10": [0.42, 0.42, 10.5, 11.1, 11.5], "optB88-vdW": [0.36, 0.36, 11.2, 11.7, 12.0], "RPBE": [0.17, 0.17, 13.0, 13.1, 13.1], "log10_prefactor": 14.8}, {"step": "Ti* → Ti(s)", "times": "10/3", "values": "as above"}, {"step": "1/2 Ti(s) + Si* → 1/2 TiSi2(s)", "times": "20/3", "reaction_energy_eV": {"rev-vdW-DF2": -0.57, "r²SCAN+rVV10": -0.64, "optB88-vdW": -0.48, "RPBE": -0.68}}, {"step": "5/7 TiSi2(s) → 1/7 Ti5Si3(s) + Si*", "times": "14/3", "reaction_energy_eV": {"rev-vdW-DF2": 0.04, "r²SCAN+rVV10": 0.05, "optB88-vdW": -0.05, "RPBE": 0.16}}, {"step": "Si* + H* → SiH*", "times": "10", "rev-vdW-DF2": [0.9, 1.14, 1.4, 3.5, 5.0], "r²SCAN+rVV10": [0.99, 1.22, 0.6, 2.8, 4.4], "optB88-vdW": [0.88, 1.16, 1.2, 3.3, 4.8], "RPBE": [0.83, 1.09, 2.0, 3.9, 5.3], "bonds_at_the_saddle": "Si–H 2.11 Å", "log10_prefactor": 13.5}, {"step": "SiH* + Cl* → SiHCl*", "times": "10", "note": "Its lowest proposed path only rose, with no saddle, so the barrier is a lower bound for that path.", "rev-vdW-DF2": [1.1, 1.25, -0.4, 2.0, 3.6], "r²SCAN+rVV10": [1.14, 1.33, -1.2, 1.3, 3.0], "optB88-vdW": [1.07, 1.19, 0.3, 2.5, 4.1], "RPBE": [0.89, 1.04, 1.9, 3.8, 5.2], "log10_prefactor": 13.0}, {"step": "SiHCl* + H* → SiH2Cl*", "times": "10", "rev-vdW-DF2": [0.84, 1.22, 0.3, 2.6, 4.2], "r²SCAN+rVV10": [0.84, 1.37, -1.3, 1.3, 3.1], "optB88-vdW": [0.83, 1.2, 0.5, 2.8, 4.3], "RPBE": [0.76, 1.27, -0.2, 2.2, 3.8], "bonds_at_the_saddle": "Si–H 2.04 Å", "log10_prefactor": 13.3}, {"step": "SiH2Cl* + H* → SiH3Cl*, with no saddle by assumption", "times": "10", "note": "Many starts of SiH3Cl* fell apart as they relaxed on the learned potential PET-MAD, so the simulation lets it split and rejoin with no saddle, beside any path that has one. DFT didn't test that.", "reaction_energy_eV": {"rev-vdW-DF2": 1.08, "r²SCAN+rVV10": 1.15, "optB88-vdW": 1.05, "RPBE": 0.99}}, {"step": "SiH3Cl* → SiH3Cl(g)", "times": "10", "rev-vdW-DF2": [2.65, 2.65, -10.9, -6.1, -2.8], "r²SCAN+rVV10": [2.79, 2.79, -12.5, -7.4, -3.8], "optB88-vdW": [2.54, 2.54, -9.8, -5.2, -2.0], "RPBE": [1.71, 1.71, -0.9, 2.2, 4.3], "log10_prefactor": 17.2}]}]}, "competing_reactions": {"fastest_steps_of_each_reactant_and_ligand": {"Ti(N(CH3)2)2Cl2*": [{"step": "Ti(N(CH3)2)2Cl2* → Ti(N(CH3)2)2Cl* + Cl*, with no saddle by assumption", "note": "Many starts of Ti(N(CH3)2)2Cl2* fell apart as they relaxed on the learned potential PET-MAD, so the simulation lets it split and rejoin with no saddle, beside any path that has one. DFT didn't test that.", "reaction_energy_eV": {"rev-vdW-DF2": -1.39, "r²SCAN+rVV10": -1.36, "optB88-vdW": -1.29, "RPBE": -1.27}}, {"step": "Ti(N(CH3)2)2Cl2* → Ti(CH3NCH2)(N(CH3)2)Cl2* + H*", "values": "as above"}, {"step": "Ti(N(CH3)2)2Cl2* → Ti(N(CH3)2)2Cl* + Cl*", "rev-vdW-DF2": [-1.39, 0.47, 8.1, 8.9, 9.4], "r²SCAN+rVV10": [-1.36, 0.58, 6.9, 7.8, 8.6], "optB88-vdW": [-1.29, 0.54, 7.3, 8.2, 8.9], "RPBE": [-1.27, 0.59, 6.8, 7.8, 8.5], "bonds_at_the_saddle": "Ti–Cl 3.01 Å", "log10_prefactor": 13.0}, {"step": "Ti(N(CH3)2)2Cl2* → Ti(N(CH3)2)2Cl2(g)", "rev-vdW-DF2": [3.4, 3.4, -14.3, -8.2, -3.9], "r²SCAN+rVV10": [3.68, 3.68, -17.3, -10.6, -6.0], "optB88-vdW": [3.46, 3.46, -14.9, -8.7, -4.4], "RPBE": [1.18, 1.18, 9.3, 11.3, 12.7], "log10_prefactor": 21.7}], "SiH3CH3*": [{"step": "SiH3CH3* → SiH2CH3* + H*", "values": "as above"}, {"step": "SiH3CH3* → SiH3* + CH3*", "rev-vdW-DF2": [-0.6, 1.16, 1.1, 3.2, 4.7], "r²SCAN+rVV10": [-0.6, 1.26, 0.1, 2.3, 4.0], "optB88-vdW": [-0.57, 1.12, 1.5, 3.6, 5.0], "RPBE": [-0.27, 1.29, -0.2, 2.1, 3.8], "bonds_at_the_saddle": "C–Si 3.13 Å", "log10_prefactor": 13.4}, {"step": "SiH3CH3* → SiH3CH3(g)", "rev-vdW-DF2": [2.5, 2.5, -9.1, -4.6, -1.4], "r²SCAN+rVV10": [2.66, 2.66, -10.9, -6.0, -2.6], "optB88-vdW": [2.37, 2.37, -7.8, -3.5, -0.5], "RPBE": [1.66, 1.66, -0.2, 2.8, 4.9], "log10_prefactor": 17.4}], "N(CH3)2*": [{"step": "N(CH3)2* → CH3NCH2* + H*", "rev-vdW-DF2": [-1.29, 0.78, 5.8, 7.1, 7.9], "r²SCAN+rVV10": [-1.33, 0.81, 5.5, 6.8, 7.7], "optB88-vdW": [-1.24, 0.8, 5.6, 6.8, 7.7], "RPBE": [-1.05, 0.86, 4.9, 6.3, 7.3], "bonds_at_the_saddle": "C–H 1.84 Å", "log10_prefactor": 13.9}]}, "the_precursor_alone": {"about": "One dose and purge of the precursor on the clean face at 400 °C, in rev-vdW-DF2's simulation.", "gases_given_off_less_taken_up_per_nm2": {"CH3NCH2(g)": 12, "H2(g)": 6.6, "Ti(N(CH3)2)2Cl2(g)": -6.4, "TiCl4(g)": 1.6, "HCN(g)": 0.59, "TiCl3(g)": 0.082}, "left_on_each_nm2": {"Ti*": 2.6, "H*": 2.2, "C*": 0.6, "TiCl2*": 0.091, "CH3NCH*": 0.081}, "doubt": "For its gases to leave at 400 °C, the model's crowding has to weaken their binding: HCN's by at least 1.7 eV. On a real face they may stay, or react in another way.", "one_of_its_routes": "Ti(N(CH3)2)2Cl2(g) → 2/3 TiCl3* + 1/3 Ti* + 2 CH3NCH2(g) + H2(g)", "steps": [{"step": "Ti(N(CH3)2)2Cl2(g) → Ti(N(CH3)2)2Cl2*", "values": "as above"}, {"step": "Ti(N(CH3)2)2Cl2* → Ti(CH3NCH2)(N(CH3)2)Cl2* + H*", "values": "as above"}, {"step": "Ti(CH3NCH2)(N(CH3)2)Cl2* → Ti(N(CH3)2)Cl2* + CH3NCH2*", "values": "as above"}, {"step": "Ti(N(CH3)2)Cl2* → Ti(N(CH3)2)Cl* + Cl*", "times": "1/3", "rev-vdW-DF2": [-0.49, 0.41, 8.2, 8.9, 9.5], "r²SCAN+rVV10": [-0.48, 0.45, 7.8, 8.6, 9.2], "optB88-vdW": [-0.41, 0.44, 7.9, 8.7, 9.3], "RPBE": [-0.33, 0.53, 7.0, 7.9, 8.6], "bonds_at_the_saddle": "Ti–Cl 2.96 Å", "log10_prefactor": 12.6}, {"step": "Ti(N(CH3)2)Cl2* → TiCl2* + N(CH3)2*", "times": "2/3", "values": "as above"}, {"step": "Ti(N(CH3)2)Cl* → Ti(N(CH3)2)* + Cl*", "times": "1/3", "rev-vdW-DF2": [-0.39, 0.41, 8.3, 9.0, 9.5], "r²SCAN+rVV10": [-0.36, 0.45, 7.8, 8.7, 9.3], "optB88-vdW": [-0.31, 0.41, 8.3, 9.1, 9.6], "RPBE": [-0.14, 0.46, 7.7, 8.5, 9.1], "bonds_at_the_saddle": "Ti–Cl 2.90 Å", "log10_prefactor": 12.6}, {"step": "TiCl2* + Cl* → TiCl3*", "times": "2/3", "values": "as above"}, {"step": "Ti(N(CH3)2)* → Ti(CH3NCH2)* + H*", "values": "as above"}, {"step": "Ti(CH3NCH2)* → Ti* + CH3NCH2*", "values": "as above"}, {"step": "Ti* + N(CH3)2* → Ti(N(CH3)2)*", "times": "2/3", "values": "as above"}, {"step": "CH3NCH2* → CH3NCH2(g)", "times": "2", "values": "as above"}, {"step": "2 H* → H2*", "values": "as above"}, {"step": "H2* → H2(g)", "values": "as above"}]}, "by_thermodynamics": {"about": "Each reactant's most favourable overall reaction by itself or with the film, whatever its rate, among the calculated solids and this network's gases, by rev-vdW-DF2's free energy at 300 °C.", "Ti(N(CH3)2)2Cl2": {"reaction": "48/5 Ti5Si3(s) + Ti(N(CH3)2)2Cl2(g) → 36/5 Ti5Si4(s) + TiCl2(s) + 6 TiH2(s) + 4 TiC(s) + 2 TiN(s)", "electronic energy, and free energy at 200, 300 and 400 °C with each gas at 1 bar, in eV": {"rev-vdW-DF2": [-14.68, -13.36, -12.89, -12.42], "r²SCAN+rVV10": [-15.17, -13.86, -13.39, -12.91], "optB88-vdW": [-15.42, -14.11, -13.64, -13.16], "RPBE": [-8.18, -6.87, -6.4, -5.92]}, "agreement": "The functionals agree on the sign at 300 °C, where they differ by up to 7.24 eV, or 63% of its mean size."}, "SiH3CH3": {"reaction": "21/5 Ti5Si3(s) + SiH3CH3(g) → 17/5 Ti5Si4(s) + 3 TiH2(s) + TiC(s)", "electronic energy, and free energy at 200, 300 and 400 °C with each gas at 1 bar, in eV": {"rev-vdW-DF2": [-4.46, -3.33, -3.07, -2.8], "r²SCAN+rVV10": [-4.53, -3.4, -3.13, -2.86], "optB88-vdW": [-4.53, -3.4, -3.14, -2.87], "RPBE": [-2.4, -1.27, -1.0, -0.74]}, "agreement": "The functionals agree on the sign at 300 °C, where they differ by up to 2.14 eV, or 83% of its mean size."}}, "decomposition_in_the_gas": {"method": "Single points in Gaussian bases in our DFT code, on PBE0-D3(BJ) structures, for the single steps that a search with the learned potential OrbMol-v2 found likeliest. Saddles have transition-state theory's rates, and bonds that break without one a ceiling, from rejoining at every collision. The rates are for 10 Pa of the vapour in 100 Pa of N2, and are forward ones alone, so less is lost where the products rejoin. Surfaces, chains and routes of several steps aren't counted, and can be far faster. Against 5 measured rates of silanes' and aluminium alkyls' eliminations at high pressure, the rates were off by a mean factor of 18.1 in ωB97M-V, 19.8 in PBE0-D3(BJ) and 86.0 in r²SCAN-D4. As free-energy barriers, in ωB97M-V, 8 differences between them of over 0.2 eV (0.68 on average) were 29% off, and 100% had the right sign. So ωB97M-V missed our pass mark (tenfold, with differences under 50% off and 85% right in sign). No transition metal's rate was checked, nor the slowing at low pressure. These rates aren't in the simulation.", "Ti(N(CH3)2)2Cl2": {"fastest_at_400_°C": "Ti(N(CH3)2)2Cl2 → Ti(CH3NCH2)Cl2 + HN(CH3)2", "log10 of the calculated channels' forward rate per second at 200, 300 and 400 °C": {"ωB97M-V": [-5.5, -2.4, -0.1], "PBE0-D3(BJ)": [-4.7, -1.2, 0.9], "r²SCAN-D4": [-6.1, -1.7, 0.5], "ωB97M(2)": [-5.4, -2.3, -0.1], "CCSD(T)": [-5.7, -2.2, 0.0]}}, "SiH3CH3": {"fastest_at_400_°C": "SiH3CH3 → SiHCH3 + H2", "doubts": ["This molecule is one of the check's. At 915 °C and high pressure, ωB97M-V's rate for single molecules is 1.8 times too slow."], "log10 of the calculated channels' forward rate per second at 200, 300 and 400 °C": {"ωB97M-V": [-14.1, -9.2, -5.7], "PBE0-D3(BJ)": [-12.9, -8.2, -4.9], "r²SCAN-D4": [-12.6, -7.9, -4.7], "ωB97M(2)": [-15.1, -10.0, -6.4], "CCSD(T)": [-14.6, -9.5, -6.0]}}}}, "simulated_growth": {"about": "Simulated every 25 °C. Growth is the metal's atoms a nm² in the last cycle, and counts from 0.15. It's unlimited, as in chemical vapour deposition, if it's over 30 or if a dose of the precursor by itself still deposits over a quarter as much after 200 to 1,900 s of it, on the shared steps, which lack any traps or routes that this cycle's add. That deposit may then still be changing, by tenfold or more. What one reactant deposits otherwise is named at about that share, and etching is a net loss of the metal. Such rates assume an endless supply of gas. Self-limited growth needn't be saturated, since the cycle may clear the residues that stop a reactant by itself. A window is where growth is self-limited, the metal's share of the deposit is within 9 at.% of the film's, the precursor doesn't go on depositing with its residues, and no foreign solid is named. One is named only if it's favoured at the end of every dose (in unlimited growth, of the precursor's), among the elements and the incomplete set of compounds, nearly all binary, that were calculated. The face also has to hold over one atom a nm² of each of its foreign elements, even if only in whole ligands, so a solid may be favoured within a window too. Of several, the one that gains most for each of its atoms is named, though another may be more stable. Wherever growth passed those tests as self-limited, up to five cycles were also run with the precursor's dose 100 times as long, and likewise with that of any co-reactant with Al or Zn. The precursor's part of a deposit is its metal, and that co-reactant's is all the rest. Unless that part was then under 4.5 atoms a nm², or under 7.5 times the usual growth, whole runs followed with the dose 10 and 100 times as long, and one that swings gives its mean. A rise from one length to the next is steep if each usual dose's length adds over 0.15 atoms a nm², and over a quarter of the usual growth. Growth doesn't count as self-limited where that part passes 45 atoms a nm² (80 for the precursor on a metal, with a co-reactant of Si or B, or with one of Al or Zn where the precursor alone deposits under 0.15) with or after a steep rise, even if it then levels off. Where the hundredfold dose gave under 45, but over 13.5 and over 22.5 times the usual growth, a dose 1,000 times as long was run too, which counts only if its own rise is steep. All those runs start from the clean face, which a longer dose can poison sooner, so a rise can be missed. The amounts are given up to 400 °C, and not for the further runs. All four functionals put every checked deposition from a halide, a carbonyl or RuO4 too far uphill, by about half of its enthalpy's mean size, so a lack of growth, or etching, may be false even where they agree.", "doubt": "Any metal from the precursor by itself grows at this compound face's rates, though it would soon cover the face, so such growth may be false. The precursor's carbon has no sink in the model's main runs, so any that stays shuts the face, and limits the growth by assumption. A lack of deposition by the precursor alone, or a window's upper end, is therefore no sign that it's stable. In the other limit, if its carbon can also become graphite with no barrier, which may be too easy, the precursor alone first goes on depositing at 300 °C in rev-vdW-DF2. Only bare C atoms and chains become graphite, so any other fragments can jam the face, and delay that by over 100 K. Near or below the simulated amounts of C*, DFT's layers rebuild the face or react, so their saturation is unsure, and a real face may go on reacting.", "rev-vdW-DF2": {"°C": [100, 150, 200, 250, 300, 350, 400], "Ti in a cycle": [0, 0, 0.013, 0, 0, 0, 0], "Si in a cycle": [0, 0, 0, 0], "Ti from the precursor alone, with no sink for its carbon": [0, 0, 0, 0.063, 0.15, 0], "the same if its residues can form solids": [0, 0, 0, 0.063, 0.56, 1.9], "Ti from the precursor alone, if its residues can form solids, and its carbon graphite, with no barrier": [0, 0, 0, 0.063, 0.56, 1.9], "still_changing_in_the_last_cycle": "225 to 250 and 300 °C", "C left in broken ligands by its first dose": [5.0, 5.0, 4.9, 2.6, 1.5, 0.84, 0.78], "at_400_°C_where_the_cycles_give_no_growth": {"most_limiting_step": "The face is still slowly filling with C, of which the doses remove less than they bring."}}, "r²SCAN+rVV10": {"°C": [100, 150, 200, 250, 300, 350, 400], "Ti in a cycle": [0, 0, 0, 0.045, 0, 0, 0], "Si in a cycle": [0, 0, 0, 0, 0, 0], "Ti from the precursor alone, with no sink for its carbon": [0, 0, 0, 0, 0.059, 0], "the same if its residues can form solids": [0, 0, 0, 0, 0.059], "Ti from the precursor alone, if its residues can form solids, and its carbon graphite, with no barrier": [0, 0, 0, 0, 0.059], "still_changing_in_the_last_cycle": "275 and 325 to 350 °C", "earlier_cycles_that_did_grow_where_the_last_doesn't,_if_ten_or_more": {"300 °C": 12}, "C left in broken ligands by its first dose": [3.9, 4.5, 1.6], "at_400_°C_where_the_cycles_give_no_growth": {"most_limiting_step": "The face is still slowly filling with C, of which the doses remove less than they bring."}}, "optB88-vdW": {"°C": [100, 150, 200, 250, 300, 350, 400], "Ti in a cycle": [0, 0, 0.012, 0, 0, 0, 0], "Si in a cycle": [0, 0, 0.017, 0.039, 0, 0, 0], "Ti from the precursor alone, with no sink for its carbon": [0, 0, 0, 0.038, 0.12, 0, 0], "the same if its residues can form solids": [0, 0, 0, 0.038, 0.12, 0.37, 1.7], "Ti from the precursor alone, if its residues can form solids, and its carbon graphite, with no barrier": [0, 0, 0, 0.038, 0.12, 0.37, 1.7], "still_changing_in_the_last_cycle": "200 to 275 °C", "C left in broken ligands by its first dose": [4.9, 4.7, 5.2, 2.8, 1.8, 1.2, 0.97], "at_400_°C_where_the_cycles_give_no_growth": {"left_on_each_nm2": {"C*": 4.3}, "most_limiting_step": "The face is still slowly filling with C, of which the doses remove less than they bring."}}, "RPBE": {"°C": [100, 150, 200, 250, 300, 350, 400], "Ti in a cycle": [0, 0, 0.017, 0, 0, 0, 0], "Si in a cycle": [0, 0, 0.011, 0, 0, 0], "Ti from the precursor alone, with no sink for its carbon": [0, 0, 0, 0, 0, 0.024, 0.022], "the same if its residues can form solids": [0, 0, 0, 0.018, 0.02, 0.084, 0.22], "Ti from the precursor alone, if its residues can form solids, and its carbon graphite, with no barrier": [0, 0, 0, 0.018, 0.02, 0.084, 0.22], "still_changing_in_the_last_cycle": "225 to 250 °C", "C left in broken ligands by its first dose": [1.6, 1.9, 1.9, 1.5, 1.0, 0.98], "at_400_°C_where_the_cycles_give_no_growth": {"left_on_each_nm2": {"H*": 1.7, "C*": 1.7, "N*": 0.49}, "most_limiting_step": "The face is still slowly filling with C, of which the doses remove less than they bring."}}}, "one_simulated_cycle": {"about": "Cycle 100 of rev-vdW-DF2's simulation at 400 °C, on each nm². Only the largest amounts are given.", "doses": [{"dose": "Ti(N(CH3)2)2Cl2", "gases_given_off_less_taken_up": {}, "left_after_its_purge": {"Si*": 17, "C*": 6.5, "H*": 2.1, "C2*": 0.38}, "change_in_solids": {}}, {"dose": "SiH3CH3", "gases_given_off_less_taken_up": {}, "left_after_its_purge": {"Si*": 17, "C*": 6.5, "H*": 2.1, "C2*": 0.38}, "change_in_solids": {}}]}, "simulated_window_up_to_400_°C": {"rev-vdW-DF2": "none", "r²SCAN+rVV10": "none", "optB88-vdW": "none", "RPBE": "none", "agreement": "No functional has one.", "rev-vdW-DF2, if every adsorbate crowds every other": "none", "rev-vdW-DF2, if a metal atom can join or leave the film with one halogen, as at a kink": "none"}}